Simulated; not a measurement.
{"formula": "C6H12N2O8", "space_group": "P2_1/c", "property": "effective masses", "method": {"name": "r²SCAN+rVV10 without spin–orbit coupling or phonons, as the bare bands' conductivity masses, averaged over each edge's carriers at 300 K", "program": "The DFT code and BoltzTraP2 26.3.1"}, "notes": ["A carrier's mass is the harmonic mean over directions.", "The distance to the next band is the least at one k-point, among the states within 0.1 eV of the edge.", "A density-of-states mass gives the effective density of states at 300 K, and can lie under the conductivity mass where a band isn't parabolic.", "Values are capped at 50 mₑ. A heavier mass is only rough, and the interpolation's noise can make it far too light.", "Coordinates of k are in the reciprocal axes of the conventional cell.", "The remaining notes are on the crystal's structure and ground state.", "In a crystal of molecules, the gap in r²SCAN+rVV10 was typically 35 to 45% narrower than by G₀W₀ in our tests."], "values": {"electron_mass_mₑ": 11, "electron_masses_by_direction_mₑ": {"at 14° from the normal to the bc plane": 6.8, "along b": 14, "at 14° from c": 22}, "electron_density_of_states_mass_mₑ": 8.5, "effective_density_of_conduction_states_at_300_K_per_cm3": 6.2e+20, "conduction_bottom_at": "zone-boundary point k = (0.5, 0, 0)", "distance_to_the_next_conduction_band_eV": 0.0, "hole_mass_mₑ": 42, "hole_masses_by_direction_mₑ": {"at 24° from a": 27, "along b": 48, "at 18° from [101]": "over 50"}, "hole_density_of_states_mass_mₑ": 23, "effective_density_of_valence_states_at_300_K_per_cm3": 2.8e+21, "valence_top_at": "near k = (0.17, 0, −0.61)", "distance_to_the_next_valence_band_eV": 0.0}, "structure": {"cell": {"a": 4.835, "b": 9.661, "c": 11.328, "beta": 108.46}, "sites": [["C", "4e", 0.0099, 0.0983, 0.2036], ["C", "4e", 0.2541, 0.1716, 0.1737], ["C", "4e", 0.3983, 0.5415, 0.0282], ["H", "4e", 0.0017, 0.7471, 0.4955], ["H", "4e", 0.1307, 0.5521, 0.1515], ["H", "4e", 0.1745, 0.1004, 0.9909], ["H", "4e", 0.296, 0.2282, 0.7196], ["H", "4e", 0.3596, 0.25, 0.5246], ["H", "4e", 0.4493, 0.1079, 0.2084], ["O", "4e", 0.0238, 0.1151, 0.3191], ["O", "4e", 0.1751, 0.5294, 0.3733], ["O", "4e", 0.3071, 0.0243, 0.605], ["O", "4e", 0.3396, 0.6642, 0.9953], ["N", "4e", 0.1911, 0.1921, 0.039]], "relaxed_in": "r²SCAN+rVV10", "starting_structure": "a measured one from the Crystallography Open Database"}, "ground_state": {"method": "r²SCAN+rVV10", "program": "dft", "energy_above_hull_meV_per_atom": 108, "magnetic_order": "none"}, "notes_on_the_results": {"notes": ["Holes, whose edge lies at a point near k = (0.17, 0, −0.61): 27.3 mₑ at 24° from a, 48.4 along b and 73 at 18° from [101], with a harmonic mean of 42.2. Their density-of-states mass, with all bands and valleys, is 23.2 mₑ. At the edge's own wavevector, the next band lies 0.06 eV lower. Among the states within 0.1 eV of the edge, that vertical distance falls to zero.", "The remaining notes are on the crystal's structure and ground state.", "Its volume ends 5% smaller than in the measured structure from which it began. The calculation leaves out thermal and zero-point expansion."], "on_the_method": {"known_error": "We have no test on crystals of molecules or on bands as narrow as its electrons' and holes', whose masses depend strongly on the functional, and whose real carriers often hop as small polarons."}}, "run_times": {"this_property": ["r²SCAN+rVV10 single point with band energies, 6 runs (56 atoms, 20 k-points): from 9 s (bands at 5 k-points) to 61 s (bands at 320 k-points) on 16 vCPUs, summing to 2.7 min.", "BoltzTraP2, band interpolation and Boltzmann transport (56 atoms, 6 bands, 187 irreducible k-points): 3 s on 4 vCPUs (AMD EPYC).", "Together these used 44 vCPU-minutes."]}}